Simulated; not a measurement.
{"formula": "Ca2CoRu3B4", "space_group": "P-4m2", "property": "pair of antisites", "of": {"defect": "Co and Ru on each other's sites", "charge": 0}, "method": {"name": "r²SCAN supercell, relaxed in a fixed cell", "program": "dft", "known_error": "It wasn't checked against measurement; in our tests larger cells changed it by up to 0.52 eV, and may change it by more where the two atoms aren't neighbours or leave their sites."}, "notes": ["Two nearby atoms of unlike elements, from among B, Ca, Co and Ru, were exchanged in a supercell of 80 atoms that repeats every 11.0 Å, and all atoms were relaxed in the fixed cell.", "An element's sites are numbered in the order in which the structure lists them.", "The remaining notes are on the crystal's structure and ground state.", "r²SCAN puts the magnetic metals Cr, Fe and Co too low in energy beside many of their compounds, so one that has been made can seem unstable, most of all where that element is among its competing phases."], "values": {"energy_to_exchange_two_nearby_atoms_eV": -0.32}, "structure": {"cell": {"a": 3.892, "c": 9.791}, "sites": [["Ca", "2g", 0, 0.5, 0.2453], ["Co", "1a", 0, 0, 0], ["Ru", "1b", 0.5, 0.5, 0], ["Ru", "1c", 0.5, 0.5, 0.5], ["Ru", "1d", 0, 0, 0.5], ["B", "2g", 0, 0.5, 0.5699], ["B", "2g", 0, 0.5, 0.936]], "relaxed_in": "r²SCAN", "starting_structure": "a calculated one, made by putting other elements into a structure from the Materials Project or the Crystallography Open Database and relaxing it with the learned potential PET-OMat"}, "ground_state": {"method": "r²SCAN", "program": "dft", "energy_above_hull_meV_per_atom": 27, "magnetic_order": "none"}, "notes_on_the_results": {"notes": ["The cheapest pair that stays exchanged is Co–Ru3 (4.90 Å), whose exchange takes −0.32 eV. Since that is below zero, the crystal is lower with some atoms exchanged than in this order.", "The mean distance to the atoms that were nearest to each site goes from 2.04 to 2.10 Å with Ru on Co's site (4 B) and from 2.06 to 2.01 Å with Co on Ru3's site (4 B).", "A learned potential (PET-OMat) gave DFT its first guesses, and found no other low minimum by pushing the atoms around this pair, leaving aside any in which it goes back. Also relaxed: Co–Ru2 (5.62 Å), at the same energy; Co–Ru1 (2.75 Å), 0.48 eV higher; B2–Ca (4.93 Å) from a pushed guess, 6.33 eV higher; B2–Ca (4.93 Å) from its first guess, 6.38 eV higher; Ca–Co (4.97 Å) from a pushed guess, 6.40 eV higher; Ca–Co (4.97 Å) from its first guess, 6.49 eV higher; Ca–Ru1 (4.97 Å), 6.67 eV higher; Ca–Ru2 (5.02 Å) from its first guess, 6.68 eV higher; Ca–Ru3 (5.02 Å) from a pushed guess, 6.69 eV higher; Ca–Ru3 (5.02 Å) from its first guess, 6.74 eV higher; Ca–Ru2 (5.02 Å) from a pushed guess, 6.81 eV higher; B1–Ca (5.02 Å), 7.06 eV higher. Part of that comparison is only on the relaxation's coarser k-points. B2–Ca (3.28 Å), B1–Ca (3.29 Å), Ca–Ru3 (3.16 Å), Ca–Co (3.09 Å), B2–Ca (3.03 Å), Ca–Ru2 (3.16 Å), B1–Ca (3.18 Å) and Ca–Ru1 (3.09 Å) don't count, since on relaxing one of the two atoms goes back to its own site. Further pairs were relaxed only with that potential, which puts B1–Ru2 (2.06 Å), B1–Ru3 (2.06 Å), B2–Ru1 (2.04 Å) and 5 more higher, though it can misrank them."]}, "run_times": {"this_property": ["The learned potential PET-OMat, relaxations of a supercell with an antisite pair, 2 runs (80 atoms): 48 s (19 defect positions) and 98 s (6 defect positions) on 16 vCPUs.", "r²SCAN relaxation in a fixed cell, 30 runs (80 atoms, 16 k-points): from 43 s (4 steps) to 9.6 min (spin-polarised, 11 steps) on 16 vCPUs, summing to 89 min.", "r²SCAN single point, 44 runs (80 atoms): from 52 s (16 k-points, spin-polarised) to 18 min (147 k-points, spin-polarised) on 16 vCPUs, summing to 2.7 h.", "r²SCAN single point, 2 runs (10 atoms): 13 s (128 k-points) and 44 s (1,176 k-points) on 4 vCPUs (Intel Xeon).", "Together these used 67 vCPU-hours.", "Its runs, timed or not, include those on the perfect crystal."]}}